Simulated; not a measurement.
{"formula": "Ni2(OH)3Cl", "space_group": "R-3m", "property": "Bader charges", "method": {"name": "r²SCAN+U (U = 2.4 eV on Ni), with Bader's analysis of the density", "program": "our DFT code", "known_error": "In our tests on over 100 crystals, our DFT code's and VASP's mean charges of an element differed by 0.01 e in the median, and by about 0.3 e at most, in perchlorates, where our DFT code's match a calculation with all the electrons."}, "notes": ["A Bader charge is not an oxidation state: in a salt it's usually smaller, and in an alloy it also counts how the atoms share the space.", "Our own script averages the atoms' charges, and gives any maximum of the density on a bond between two like atoms of a non-metal or metalloid to those atoms.", "The remaining notes are on the crystal's structure and ground state.", "In our tests on oxides of divalent Mn or Ni, the gap in r²SCAN with a U was mostly too narrow, by up to 1.8 eV.", "r²SCAN+U can choose the wrong magnetic order, or give one to a crystal that really has none."], "caution": "The crystal's structure or ground state is in some doubt; see the notes after the results.", "values": {"mean_charges_e": {"Ni": 1.33, "O": -1.24, "H": 0.58, "Cl": -0.68}, "mean_basin_volumes_Å3": {"Ni": 9.5, "O": 13.8, "H": 2.6, "Cl": 25.7}}, "structure": {"cell": {"a": 6.728, "c": 14.433}, "sites": [["Ni", "3a", 0, 0, 0], ["Ni", "9d", 0.5, 0, 0.5], ["O", "18h", 0.1312, 0.8688, 0.0972], ["H", "18h", 0.1274, 0.8726, 0.5978], ["Cl", "6c", 0, 0, 0.2787]], "relaxed_in": "r²SCAN+U (U = 2.4 eV on Ni)", "starting_structure": "a guess, made by putting other elements into another crystal's structure, and relaxing or resizing it with learned potentials"}, "ground_state": {"method": "r²SCAN+U", "program": "our DFT code", "energy_above_hull_meV_per_atom": 0, "magnetic_order": "ferromagnetic", "kind_of_order_is_decided_in_this_method": false}, "notes_on_the_results": {"notes": ["The remaining notes are on the crystal's structure and ground state.", "The magnetic order is undecided, since the lowest states are too close to rank with confidence.", "The gap depends on the order: in r²SCAN+U and on the same k-points, another state, with opposed spins and no net moment, has a gap that is 0.19 eV wider."]}, "run_times": {"this_property": ["Our DFT code, r²SCAN+U single point with Bader charges (18 atoms, 6×6×6 k-mesh, spin-polarised): 28 s on 16 vCPUs (Intel Xeon)."]}}